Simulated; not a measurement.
{"material": "amorphous Ge₅₀Te₅₀", "family": "infrared chalcogenide glasses", "design": {"base": "Te", "second": "Ge", "second_percent": 50, "third": null, "third_percent": 0, "fourth": null, "fourth_percent": 0}, "nominal_atomic_percent": {"Ge": 50.0, "Te": 50.0}, "method": "One cell of this glass, which learned potentials quenched from the melt and DFT then relaxed. One cell's values scatter about the glass's. The melts were cooled under a load, which was chosen to bring six trial glasses near their measured densities. So fast a quench leaves more disorder than a real glass has, and the composition may really crystallise or unmix. VASP then calculated the cells in r²SCAN+rVV10 at one k-point, without spin. A cell counts as relaxed if no force is over 0.15 eV/Å. A learned potential proposes how the ions follow a strain or a field, and directions in which it slides are pinned. That can leave one cell's modulus a fifth too high. The moduli are Voigt's averages, an upper bound. Neighbours are counted within 0.4 Å of the sum of their covalent radii but not across four-membered rings, and their means are over the atoms. The mean bond length averages each kind of bond's median. The formation energy is from the elements' crystals and molecules, whose runs had their own cutoff and k-meshes, with no correction. The electrons' responses are plain r²SCAN's. The spectrum is of independent electrons on a finer mesh, with the empty bands raised by HSE06's shift. Tauc's line is fitted where α is 100,000 to 400,000 per cm. The index is at 1550 nm, from that spectrum alone. The index leaves out the defects' absorption, below the Tauc gap or under 0.25 eV in r²SCAN. A nearly gapless cell's index can be a fifth from the others'.", "check_against_measurements": {"summary": "Against measurements on chalcogenide films and glasses, this method's mean error, and its root-mean-square error in a change, were: density 3% low and 4% (32 cases, and 1 with no value); Young's modulus 14% low and 20% (32 cases); index 7% high and 11% (18 cases); dielectric constant κ 4% high and 24% (8 cases, and 2 with no value); Tauc gap 22% low and 29% (27 cases). Over amorphous materials of all sorts, they were 1% high and 2% for 50 bond lengths, and 1% high and 13% for 53 coordination numbers. Between like materials the Tauc gap did no better than predicting no change. There were too few cases to judge dielectric constant κ. No formation energy or thermal conductivity was compared.", "properties": {"density": {"bar": "met", "least_change_taken_as_resolved": "10%"}, "Young's modulus": {"bar": "missed, with an error in a change of 20%, against a bar of 13% and 44% for predicting no change", "least_change_taken_as_resolved": "22%"}, "refractive index": {"bar": "missed, with an error in a change of 11%, against a bar of 3.5% and 22% for predicting no change", "least_change_taken_as_resolved": "13%"}, "mean bond length": {"bar": "missed, with an error in a change of 2.7% among films, against a bar of 2% and 22% for predicting no change", "least_change_taken_as_resolved": "4%"}, "mean coordination number": {"bar": "missed, with an error in a change of 13% (15% among films), against a bar of 10% and 69% for predicting no change", "least_change_taken_as_resolved": "17%"}}, "failed": {"Tauc gap, between like materials": "an error in a change of 29%, against a bar of 9% and 24% for predicting no change"}}, "atoms_in_the_cell": {"Ge": 50, "Te": 50}, "density_g_per_cm3": 5.599, "youngs_modulus_gpa": 34.095, "mean_coordination": 2.94, "mean_bond_length_angstrom": 2.688, "formation_energy_ev_per_atom": 0.064, "bulk_modulus_gpa": 24.178, "shear_modulus_gpa": 13.476, "failures": [], "structure_from_the_learned_potential": {"cubic_cell_side_angstrom": 14.324, "positions_angstrom": {"Ge": [[14.135, 11.628, 4.895], [3.926, 4.893, 2.368], [6.979, 0.092, 4.922], [4.267, 12.801, 12.5], [1.174, 8.979, 12.096], [3.099, 13.137, 2.925], [1.202, 5.468, 6.36], [12.726, 7.418, 8.553], [0.341, 4.422, 11.913], [3.885, 5.139, 14.015], [8.858, 2.15, 9.325], [3.754, 5.204, 10.358], [5.242, 11.819, 2.173], [8.79, 13.202, 12.411], [5.672, 8.963, 7.261], [13.031, 6.409, 0.616], [1.807, 2.182, 5.633], [1.994, 13.937, 13.02], [12.334, 0.793, 2.174], [3.306, 8.81, 10.742], [12.863, 3.602, 8.647], [0.503, 6.923, 2.408], [6.787, 5.249, 7.757], [12.223, 11.23, 13.165], [13.169, 13.974, 10.154], [7.866, 5.401, 11.867], [4.443, 2.622, 3.445], [7.388, 7.627, 8.39], [5.893, 8.107, 4.92], [9.239, 13.236, 3.797], [6.42, 1.248, 0.674], [7.028, 5.394, 2.41], [9.411, 4.846, 1.605], [11.406, 7.27, 4.555], [3.43, 12.19, 6.52], [9.999, 9.416, 10.37], [10.934, 6.488, 6.973], [1.535, 0.914, 7.783], [2.448, 12.01, 8.966], [11.273, 12.756, 8.685], [9.543, 8.581, 0.911], [13.18, 9.627, 11.323], [2.123, 10.021, 14.244], [11.341, 2.67, 13.006], [12.545, 10.759, 2.84], [5.247, 4.364, 5.852], [12.322, 0.345, 5.764], [10.595, 9.189, 3.125], [6.262, 13.375, 8.904], [6.312, 9.682, 3.062]], "Te": [[4.749, 11.041, 10.518], [11.088, 12.206, 5.938], [8.778, 12.285, 9.805], [11.125, 12.703, 1.692], [13.202, 9.365, 0.596], [10.306, 4.042, 11.062], [4.158, 0.177, 5.204], [6.951, 7.981, 1.114], [13.532, 3.449, 14.232], [4.827, 10.72, 14.088], [13.989, 7.916, 4.757], [6.418, 4.141, 13.934], [0.086, 14.154, 3.848], [0.747, 12.251, 11.328], [3.528, 0.135, 9.336], [10.056, 6.379, 13.873], [3.17, 3.77, 7.463], [3.848, 6.504, 4.714], [2.746, 8.315, 1.832], [4.716, 7.093, 12.249], [7.45, 13.015, 1.42], [6.968, 1.185, 7.378], [11.606, 5.086, 3.088], [3.733, 1.178, 1.257], [7.95, 6.525, 4.819], [7.636, 8.267, 10.902], [9.099, 4.084, 7.365], [9.66, 2.366, 0.648], [0.338, 2.003, 9.902], [13.511, 9.939, 8.716], [10.583, 1.525, 4.126], [6.22, 0.199, 12.165], [1.338, 4.435, 2.83], [1.064, 6.625, 13.309], [8.552, 10.402, 4.241], [1.238, 12.343, 0.764], [6.055, 11.54, 6.731], [2.88, 3.358, 12.221], [7.087, 2.367, 3.38], [11.823, 7.301, 11.05], [3.302, 8.233, 8.109], [11.143, 1.169, 8.278], [9.619, 8.735, 7.57], [0.507, 5.931, 8.983], [6.187, 4.025, 10.049], [11.654, 0.12, 12.464], [0.177, 13.032, 7.505], [2.539, 10.728, 4.538], [13.65, 3.438, 6.043], [9.62, 10.338, 13.207]]}}, "structure_relaxed_by_dft": {"cubic_cell_side_angstrom": 14.373, "positions_angstrom": {"Ge": [[13.875, 11.674, 4.482], [3.946, 4.806, 2.508], [7.311, 13.844, 3.994], [4.216, 12.789, 12.566], [1.276, 8.95, 12.03], [3.288, 13.027, 3.066], [1.228, 5.357, 6.612], [12.792, 7.17, 8.65], [0.288, 4.441, 11.907], [3.762, 5.142, 14.03], [8.665, 1.836, 9.374], [3.779, 5.136, 10.34], [5.16, 11.614, 2.053], [8.641, 13.313, 12.504], [5.698, 8.975, 7.382], [12.991, 6.54, 0.613], [1.816, 2.025, 5.698], [2.072, 14.03, 13.369], [12.484, 1.042, 2.007], [3.423, 8.811, 10.73], [12.455, 3.294, 8.752], [0.515, 7.022, 2.379], [6.834, 5.244, 7.812], [12.3, 11.345, 12.815], [13.149, 14.147, 10.659], [7.841, 5.322, 11.908], [4.511, 2.447, 3.638], [7.427, 7.624, 8.542], [5.935, 8.051, 5.055], [9.859, 13.776, 3.801], [6.309, 1.262, 0.635], [7.048, 5.372, 2.572], [9.462, 4.95, 1.725], [11.554, 7.474, 4.568], [3.514, 12.133, 6.59], [10.124, 9.442, 10.376], [10.992, 6.39, 6.905], [1.383, 0.833, 7.908], [2.412, 11.907, 8.955], [11.928, 12.901, 8.851], [9.414, 8.664, 0.877], [13.354, 9.644, 11.186], [2.204, 9.976, 14.236], [11.342, 3.072, 13.068], [12.331, 11.012, 2.504], [5.315, 4.298, 5.912], [12.709, 0.51, 5.787], [10.58, 9.281, 3.017], [6.382, 13.414, 8.997], [6.322, 9.65, 3.189]], "Te": [[4.736, 11.144, 10.472], [11.305, 12.388, 5.538], [8.785, 12.469, 9.978], [10.979, 13.071, 1.443], [13.271, 9.675, 0.372], [10.266, 4.254, 10.921], [3.996, 0.213, 5.553], [6.875, 7.938, 1.246], [13.569, 3.669, 0.052], [4.918, 10.595, 13.969], [14.135, 8.16, 4.683], [6.33, 4.065, 13.948], [0.092, 14.286, 3.646], [0.536, 12.48, 11.721], [3.396, 0.038, 9.411], [9.948, 6.421, 13.971], [3.229, 3.632, 7.543], [3.872, 6.434, 4.815], [2.837, 8.249, 1.778], [4.77, 7.024, 12.211], [7.285, 13.037, 1.37], [7.113, 0.954, 7.316], [11.787, 5.262, 3.062], [3.705, 1.19, 1.39], [8.078, 6.558, 4.867], [7.797, 8.262, 11.086], [9.179, 4.044, 7.613], [9.666, 2.527, 0.644], [0.118, 1.965, 10.005], [13.525, 9.736, 8.551], [10.886, 1.803, 4.151], [6.069, 0.3, 12.27], [1.274, 4.502, 2.89], [1.059, 6.659, 13.295], [8.587, 10.562, 4.179], [1.487, 12.29, 1.023], [6.167, 11.549, 6.864], [2.814, 3.334, 12.18], [7.161, 2.192, 3.455], [11.935, 7.376, 11.181], [3.251, 8.36, 8.105], [11.02, 1.027, 8.122], [9.666, 8.688, 7.647], [0.705, 5.964, 9.218], [6.244, 3.92, 10.068], [11.402, 0.474, 12.511], [0.049, 13.001, 7.489], [2.656, 10.753, 4.58], [13.537, 3.556, 6.251], [9.517, 10.455, 13.314]]}}, "run_times": ["melt and quench on a learned NEP in LAMMPS, and an anneal on PET-MAD-S 1.6, 6 runs (100 atoms): 728 to 1,445 s each on 4 vCPUs (AMD EPYC, Intel Xeon).", "r²SCAN+rVV10 relaxation in VASP, 6 runs (100 atoms): 580 to 1,070 s each on 16 vCPUs (AMD EPYC, Intel Xeon).", "r²SCAN response to a field in VASP, 2 runs (100 atoms): 2,903 to 3,787 s each on 16 vCPUs (AMD EPYC).", "r²SCAN+rVV10 force constants in VASP, 2 runs (100 atoms): 477 to 485 s each on 16 vCPUs (AMD EPYC, Intel Xeon).", "r²SCAN+rVV10 elastic constants in VASP, 6 runs (100 atoms): 904 to 1,262 s each on 16 vCPUs (AMD EPYC).", "HSE06 levels in VASP, 4 runs (100 atoms): 164 to 262 s each on 16 vCPUs (AMD EPYC, Intel Xeon).", "r²SCAN optical spectrum in VASP, 4 runs (100 atoms): 359 to 683 s each on 16 vCPUs (AMD EPYC).", "r²SCAN response to a field in VASP, with no result, 2 runs: 55 to 147 s each on 16 vCPUs (AMD EPYC, Intel Xeon)."]}